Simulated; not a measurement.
{"formula": "RbCl2F8", "space_group": "C2/m", "property": "refractive index and optical absorption", "method": {"name": "r²SCAN by independent particles, moved to HSE06's gap, without excitons, local fields, phonons or spin–orbit coupling", "program": "dft", "known_error": "Our tests don't cover a spectrum that fails its checks."}, "notes": ["Coordinates of k are in the reciprocal axes of the conventional cell.", "The remaining notes are on the crystal's structure and ground state.", "r²SCAN can choose the wrong magnetic order, or give one to a crystal that really has none."], "caution": "Some of these results are doubtful; see the notes after them.", "structure": {"cell": {"a": 12.028, "b": 6.176, "c": 4.728, "beta": 97.38}, "sites": [["Rb", "2a", 0, 0, 0], ["Cl", "4i", 0.3511, 0, 0.428], ["F", "4i", 0.262, 0, 0.1085], ["F", "4i", 0.4443, 0, 0.7561], ["F", "8j", 0.1397, 0.2124, 0.5783]], "relaxed_in": "r²SCAN", "starting_structure": "a calculated one from the Alexandria database"}, "values": {"refractive_index_at_589_nm": null, "onset_of_direct_absorption_at_1_per_μm_eV": null}, "ground_state": {"method": "r²SCAN", "program": "dft", "energy_above_hull_meV_per_atom": 46, "magnetic_order": "ferromagnetic", "kind_of_order_is_decided_in_this_method": false}, "notes_on_the_results": {"notes": ["The unshifted direct gap is under 0.15 eV. The dipoles grow as one over that gap, and a shift doesn't shrink them, so the absorption near the edge can be far too high. So none of the figures in these notes is given as a value.", "Optical spectrum by independent particles, in the DFT code with r²SCAN, without excitons, local fields, phonons or spin–orbit coupling. Every transition is moved up by 0.28 eV, which makes the least direct gap 0.40 eV, as in HSE06. That is also its band gap, to within 0.02 eV.", "The transition across r²SCAN's least direct gap, at the zone-boundary point k = (1, 0, 0), is weak: its Kane energy 2|p|²/m is 0.20 eV, as a mean over polarisations. No transition at that point up to 3.0 eV higher has a mean Kane energy of 1 eV. But absorption is strong just above that gap, from transitions at other k-points, so this one doesn't describe the edge, which is given no Kane energy.", "Averaged over polarisations, absorption reaches 1 per μm (10⁴ cm⁻¹) at 0.40 eV, which is 0.01 eV above the band gap of 0.39 eV, and 10 per μm at 0.41 eV. At 589 nm (2.10 eV) it is 0.15 per μm.", "Some polarisation reaches 1 per μm at 0.40 eV, and at 0.93 eV all of them do, a spread of 0.53 eV. The first polarisation lies at 3° from a and the last along b, 90° apart.", "Up to 7 eV, the mean ε₂, smoothed by 0.1 eV, has 5 peaks, of which the lowest in energy and the most prominent are 16 at 0.5 eV, 0.78 at 1.4 eV, 1.3 at 2.9 eV and 6.2 at 5.8 eV.", "With the ions held, the mean permittivity is 11.02 in the static limit, for a long-wave index of 3.32 and a birefringence of 3.061. At 589 nm the mean refractive index is 1.69 (0.86 at 12° from a, 1.94 at 20° from c and 2.01 along b), with a birefringence of 1.150. That photon's energy lies above the direct gap, so the index there is the real part of a complex one, and can change fast with the wavelength. The mean index rises by 0.3798 from 656 to 486 nm, for an Abbe number of 1.8, which doesn't count, since the crystal absorbs at or near those wavelengths.", "Sunlight (AM1.5G) offers 67.0 mA/cm² above the band gap of 0.39 eV, of which a film 500 nm thick on a mirror, with no reflection at its front, absorbs 51.1. With only the radiative loss of a perfect absorber with that gap, the film's efficiency would be 6.7%.", "The shift exceeds the gap that it corrects, so the strength of the absorption near the edge is uncertain. In a magnet one shift for all transitions is crude, and those within an ion's own shell, which colour many such crystals, are missing. Local fields, which are strong in a molecule or a molecular ion, would lower the index most along its bonds, and can halve the birefringence.", "The remaining notes are on the crystal's structure and ground state.", "The magnetic order is undecided, since a rougher run with opposed spins, which are slight within the atomic spheres, ended near or below parallel spins and wasn't followed up.", "In r²SCAN, a gap as narrow as this crystal's is often half the real one, or less."]}, "run_times": {"this_property": ["HSE06 single point with band energies, 2 runs (11 atoms, 48 k-points, spin-polarised): 29 s (bands at 5 k-points) and 38 s (bands at 7 k-points) on 16 vCPUs (Intel Xeon).", "r²SCAN single point with independent-particle optics (11 atoms, 216 k-points, 108-point k-mesh for the optics, 77 bands, k·p interpolation between the k-points, spin-polarised): 22 s on 16 vCPUs (Intel Xeon).", "r²SCAN single point with independent-particle optics (11 atoms, 216 k-points, 1 k-point for the optics, 14 empty bands, spin-polarised): 20 s on 16 vCPUs (Intel Xeon).", "Together these used 29 vCPU-minutes."]}}